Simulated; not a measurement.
{"material": "amorphous Ge₂₅As₂₄Te₅₁", "nominal_atomic_percent": {"As": 24.0, "Ge": 25.0, "Te": 51.0}, "how_its_cells_were_made": "A learned potential (a NEP) cooled 6 melts of about 100 atoms (starting temperature 1200 K) at 0.7 K/ps, under 0.3 GPa, and another, PET-MAD, annealed them. VASP, in r²SCAN+rVV10 without spin, then relaxed each glass's atoms and volume at 0 K. The melts were cooled under a load, which was chosen to bring six trial glasses near their measured densities. So fast a quench leaves more disorder than a real glass has, and the composition may really crystallise or unmix.", "cell": "Number 4 of 6. One cell's values scatter about the glass's.", "atoms_in_the_cell": {"As": 24, "Ge": 25, "Te": 51}, "structure": {"method": "A learned potential's quench, last relaxed in r²SCAN+rVV10 by our DFT code.", "cubic_cell_side_angstrom": 14.681, "positions_angstrom": {"As": [[12.84, 0.93, 2.22], [12.0, 0.27, 4.46], [5.31, 8.21, 9.49], [5.89, 12.59, 4.8], [7.62, 10.78, 4.91], [6.8, 1.76, 9.89], [6.75, 4.13, 9.05], [14.11, 2.51, 10.81], [5.61, 7.17, 5.99], [0.9, 4.93, 3.23], [5.88, 13.33, 10.93], [11.32, 10.01, 11.36], [3.41, 1.91, 10.5], [7.82, 2.18, 12.07], [10.75, 2.16, 1.56], [5.67, 2.18, 4.12], [5.88, 4.59, 4.17], [10.03, 12.7, 9.02], [12.51, 4.22, 11.78], [1.46, 11.12, 12.63], [8.18, 4.81, 3.19], [3.73, 11.42, 5.03], [13.81, 11.31, 13.33], [4.58, 10.92, 7.29]], "Ge": [[5.81, 7.18, 0.96], [6.35, 8.74, 4.22], [7.43, 7.93, 7.65], [3.39, 2.22, 3.26], [6.79, 0.06, 12.83], [1.53, 13.51, 12.08], [1.84, 1.1, 8.79], [10.04, 1.12, 11.76], [13.84, 8.16, 2.95], [4.16, 6.14, 10.07], [3.48, 9.55, 10.91], [10.45, 5.08, 8.09], [8.71, 1.47, 8.38], [4.52, 5.5, 2.3], [14.28, 12.71, 0.57], [4.1, 8.53, 7.38], [7.29, 9.24, 11.46], [13.77, 8.97, 14.15], [10.22, 8.89, 9.47], [3.77, 14.47, 11.7], [5.9, 7.47, 13.1], [0.91, 10.96, 6.58], [11.69, 5.83, 0.29], [11.97, 8.56, 7.72], [2.62, 13.65, 5.29]], "Te": [[11.76, 12.35, 7.08], [13.99, 5.27, 13.7], [1.7, 7.1, 10.25], [0.23, 13.94, 9.84], [4.59, 0.71, 14.0], [8.05, 7.37, 2.51], [0.21, 3.12, 8.32], [8.58, 13.87, 7.16], [7.93, 3.33, 6.77], [8.41, 11.56, 2.53], [9.4, 9.87, 13.14], [11.93, 13.26, 1.51], [9.35, 6.56, 6.01], [5.41, 5.02, 12.08], [7.84, 3.92, 0.71], [3.01, 11.57, 0.06], [8.88, 6.65, 9.85], [2.93, 14.38, 2.76], [8.61, 13.88, 14.5], [9.99, 13.19, 12.17], [6.96, 1.45, 1.88], [5.53, 11.17, 12.41], [9.6, 1.56, 4.02], [11.76, 8.38, 1.25], [13.54, 10.64, 8.41], [1.68, 3.01, 12.13], [9.67, 5.88, 13.46], [2.66, 6.88, 3.63], [0.63, 0.17, 14.15], [12.87, 6.25, 8.39], [2.61, 11.76, 8.77], [1.66, 3.13, 5.01], [11.74, 2.54, 5.69], [1.68, 7.46, 7.42], [0.99, 7.78, 1.08], [3.73, 0.65, 6.97], [5.92, 12.94, 2.21], [0.12, 13.57, 5.97], [13.57, 10.43, 4.19], [11.07, 1.63, 9.43], [13.8, 6.26, 4.72], [4.34, 4.47, 8.07], [11.14, 8.69, 5.23], [3.23, 3.64, 1.07], [11.78, 4.41, 2.51], [11.93, 2.14, 13.3], [3.28, 7.9, 13.18], [12.9, 7.95, 11.9], [8.34, 10.57, 8.75], [1.14, 11.34, 2.16], [4.79, 9.31, 2.17]]}}, "density": {"method": "The volume that VASP's r²SCAN+rVV10 gave after the learned potential's quench.", "known_error": "It was about 4% under the measured density in 32 chalcogenide glasses and films.", "g_per_cm3": 5.31}, "thermal_conductivity": {"method": "Calculated by the harmonic theory of Allen and Feldman, in r²SCAN+rVV10 without spin, by our plane-wave PAW DFT code. That relaxed the cell's atoms again at its volume, to 0.003 eV/Å, and found its force constants by perturbation theory, at 300 eV and Γ. They were interpolated to 4×4×4 wavevectors, with the long-ranged forces of the Born charges. A mode's diffusivity sums its couplings to the others by the heat flux, and we gave that sum's delta function a Gaussian's standard deviation of 0.33 meV, which is four spacings of the lower half of the modes. The modes have Bose–Einstein statistics, and the structure is frozen at every temperature. Anharmonicity, the long free paths of sound waves, any electrons' heat and a film's interfaces are left out.", "known_error": "It usually reads low, and it failed its check on changes. For about 35 chalcogenide glasses and films at room temperature, it gave a median of about 0.75 of the measured value, and 0.6 to 1.15 for eight in ten. Most bulk selenides read about 0.7, as did Ge₂Sb₂Te₅, the best-measured film, while one laboratory's films and two Te-rich glasses mostly read high. It followed the changes among bulk Ge–Ga–Se glasses, but among like tellurides it did worse than assuming none. Other temperatures are unchecked, and many such glasses soften or crystallise below 600 K.", "at_300_k_w_per_m_k": 0.139, "along_x_y_and_z_at_300_k_w_per_m_k": [0.125, 0.155, 0.137], "by_temperature_w_per_m_k": {"100 K": 0.129, "150 K": 0.135, "200 K": 0.137, "250 K": 0.138, "300 K": 0.139, "400 K": 0.14, "500 K": 0.14, "600 K": 0.14}}, "dielectric_response": {"method": "Perturbation theory in r²SCAN+rVV10 by our DFT code, on one shifted k-point, with the ions' part from the harmonic modes at Γ. One soft mode can dominate that part in a cell.", "known_error": "These weren't checked against measurements, and defect levels in a quenched cell's gap can inflate them. In 99 chalcogenide cells the electronic constant was a median 6% above that of a method in VASP, and the static one 9%. In this cell, the program warned that the k-points may be too few for this response.", "electronic_dielectric_constant": 17.5, "static_dielectric_constant": 31.0, "mean_born_charges_e": {"As": 0.14, "Ge": 2.06, "Te": -1.08}}, "run_times": ["r²SCAN+rVV10 relaxation, perturbation theory with a field and Allen–Feldman sums in our DFT code (100 atoms): 1,004 s on 16 vCPUs (AMD EPYC)."]}